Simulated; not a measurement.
{"material": "amorphous SiO₂/largely crystalline HfO₂ with an oxide layer of 50% Ba and 50% Ca", "family": "dipole layers between amorphous silica and largely crystalline hafnia", "design": {"dopant": "Ca", "codopant": "Ba", "share": 50}, "added_cations_1e14_per_cm2": {"Ba": 3.63, "Ca": 3.63}, "method": "Learned potentials made this structure. NEP89 quenched the two films, and PET-MAD relaxed them, and then, with every mass set to 25 u, melted the middle of the stack at 5000 K, held it at 3200 K for 4.5 ps, cooled it to 1400 K in 9 ps and then to 100 K, and relaxed it. r²SCAN at 500 eV (PAW, Γ point, dipole correction) then relaxed it for up to 12 steps, towards 0.12 eV/Å. Atoms tagged 0 stayed where the potentials put them, and those tagged 2 moved as one body. The undoped stacks' and crystalline oxides' values were calculated beforehand in the DFT code, with the same PAW files. A threshold shift is the vacuum step of a blank, which is the same stack with a layer of HfO₂, less this stack's.", "check_against_measurements": "This method missed its check: for six elements, differences between mean shifts were 0.32 V off, where 0.25 was allowed and predicting no change gives 0.44. That supports a large change's direction, and not its size. The other quantities are unchecked. No measured shift was compared for Ba. No measured shift was compared for Ca.", "limits": "There is no silicon channel, gate metal or fixed charge, and the layer was put at the interface by hand. The potentials have no explicit long-range electrostatics. PET-MAD's energies favour large dipoles more than r²SCAN's do, so it probably exaggerates differences between layers. The slab's free faces can set its gap. The melt's height is fixed by an assumed volume for each oxide, which the added thickness mostly repeats.", "note": "This is one small glass. Its step scatters from glass to glass by 0.6 to 1.2 V, depending on the layer, so only the mean of many is a prediction. A state's shares are as the DFT code divides it among the atoms, and another division would give other shares.", "zero_of_the_shifts": "The blank only adds HfO₂ to HfO₂, which should shift nothing, yet its vacuum step lies 0.26 ± 0.05 V from that of the stack with no layer, for an unknown cause. So the zero of these shifts is unsure by about that much, and those from the blank were mostly more negative than the measured ones.", "threshold_shift_of_all_cells_V": {"mean": -1.093, "standard_error": 0.077, "cells": 128, "mean_from_the_stack_with_no_layer": -0.828}, "r2SCAN": {"vacuum_step_hafnia_less_silica_eV": -1.234, "slab_gap_eV": 3.673, "highest_filled_state_shares": {"O": 0.95, "Si": 0.04, "Hf": 0.0, "Ca": 0.0, "Ba": 0.01}, "lowest_empty_state_shares": {"O": 0.39, "Si": 0.0, "Hf": 0.61, "Ca": 0.0, "Ba": 0.0}, "threshold_shift_V": -0.769, "largest_force_left_eV_per_angstrom": 0.119, "dopants": {"Ba": {"effective_coordination_number": 5.78, "oxygen_bond_angstrom": 2.746, "share_of_its_oxygens_on_Si": 0.78, "share_of_its_oxygens_on_Hf": 0.35}, "Ca": {"effective_coordination_number": 4.38, "oxygen_bond_angstrom": 2.32, "share_of_its_oxygens_on_Si": 0.47, "share_of_its_oxygens_on_Hf": 0.53}}, "Si_O_Si_bridges": 41, "oxygens_on_one_Si": 14, "O_O_bonds": 0}, "structure_from_the_learned_potentials": {"cell_angstrom": [10.5, 10.5, 30.0], "elements": "O O Si O Si Si Si O O O O Si O O O O O O O Si O Si O Si O Si Si O O Si O Si O O O O O Si O O Si O Si Si O O Si O O O O Si Si O O O Si O Si O O O O O O O O Si O Si Si O Hf O O Hf O Hf O O Hf O Hf O O O O O Hf Hf O O Hf O O O O Hf O O Hf O O O O O O O Hf Hf O O O O Hf O Hf O Hf Hf O O Hf Hf Hf O O Hf O O Hf O Hf O O O O Hf O Hf O O O O Ca Ba O O O O O Ba Ca Ca Ca O O O Ba Ba", "tags": "0111000110110110100101010110110110111100010001011111101100011000100111012211111112222121122112112121121111221221212222211222112122222111221121211111111111111111", "positions_angstrom": [[1.367, 3.552, 9.275], [1.928, 4.029, 11.938], [7.137, 4.544, 9.73], [3.89, 2.664, 13.365], [2.68, 0.043, 7.479], [1.785, 3.06, 7.778], [7.221, 2.867, 6.163], [4.992, 8.843, 13.521], [8.882, 8.821, 11.127], [1.906, 1.447, 7.711], [6.639, 10.214, 11.68], [4.366, 8.105, 12.282], [5.672, 4.278, 8.866], [6.06, 9.149, 16.172], [5.403, 7.058, 11.652], [3.459, 10.0, 8.825], [4.568, 0.62, 14.903], [0.466, 3.497, 6.853], [2.461, 7.602, 8.805], [1.269, 5.218, 15.04], [6.526, 1.433, 5.762], [1.522, 7.593, 13.163], [8.234, 2.994, 7.515], [7.866, 10.053, 10.696], [9.153, 5.465, 6.786], [5.766, 5.61, 12.283], [7.407, 8.198, 16.683], [6.089, 9.77, 6.996], [10.292, 2.84, 11.235], [4.583, 9.936, 16.1], [8.081, 5.749, 9.104], [10.491, 9.046, 11.097], [8.053, 2.275, 12.687], [5.876, 3.805, 6.376], [0.34, 10.303, 12.051], [4.394, 4.757, 12.144], [6.815, 5.048, 11.224], [1.359, 2.933, 10.814], [10.291, 7.312, 8.099], [7.688, 7.738, 7.574], [4.943, 3.433, 7.687], [3.485, 8.806, 16.063], [8.811, 6.591, 7.906], [9.366, 3.856, 6.633], [3.839, 0.305, 6.332], [3.759, 8.831, 10.948], [5.399, 0.698, 6.728], [2.156, 0.848, 13.632], [0.694, 7.722, 11.776], [6.276, 5.678, 13.799], [3.077, 7.234, 12.917], [3.173, 4.101, 12.944], [8.745, 2.332, 11.257], [5.242, 8.067, 8.786], [7.886, 3.166, 10.09], [2.729, 4.836, 14.342], [3.756, 8.474, 9.357], [8.5, 3.417, 5.244], [6.584, 8.789, 8.163], [4.551, 0.487, 17.386], [0.822, 6.608, 14.242], [1.533, 9.385, 7.183], [3.312, 3.668, 7.476], [7.314, 9.8, 9.212], [7.97, 7.612, 15.299], [0.505, 9.265, 9.576], [5.182, 1.82, 7.919], [0.825, 10.453, 13.582], [8.805, 0.847, 10.559], [3.32, 1.587, 14.434], [1.046, 8.33, 8.362], [2.347, 1.702, 10.818], [8.404, 9.64, 23.222], [4.906, 0.575, 24.749], [5.024, 6.938, 20.538], [1.558, 0.185, 19.568], [1.224, 6.873, 20.498], [1.32, 5.612, 18.721], [8.388, 9.375, 21.059], [1.205, 1.786, 20.69], [10.121, 3.143, 20.619], [10.152, 5.508, 22.94], [1.4, 4.388, 23.226], [3.154, 0.252, 22.937], [3.152, 5.499, 22.931], [10.198, 6.914, 18.439], [10.154, 0.257, 22.93], [8.343, 4.653, 16.666], [3.321, 2.291, 17.569], [6.654, 6.975, 24.322], [1.402, 0.574, 24.75], [3.114, 9.333, 19.184], [4.912, 10.446, 19.394], [1.4, 3.016, 24.7], [2.659, 2.321, 15.703], [10.207, 0.296, 14.659], [4.899, 3.017, 24.704], [8.488, 5.632, 18.364], [3.152, 2.973, 22.744], [4.918, 9.479, 21.142], [6.863, 3.022, 20.585], [8.401, 5.827, 24.756], [10.247, 9.765, 19.186], [10.112, 4.294, 18.944], [2.504, 3.78, 18.784], [1.396, 4.305, 21.113], [10.153, 8.23, 22.743], [6.653, 8.229, 22.739], [6.702, 8.027, 20.664], [10.154, 6.978, 24.328], [4.903, 5.826, 24.745], [3.506, 1.447, 19.618], [10.154, 2.981, 22.742], [8.449, 4.161, 21.206], [3.154, 6.972, 24.319], [3.153, 8.225, 22.735], [10.155, 1.724, 24.324], [6.655, 0.256, 22.932], [6.654, 1.722, 24.327], [2.939, 3.077, 20.676], [8.73, 1.787, 20.151], [8.404, 0.574, 24.75], [1.403, 9.639, 23.221], [3.154, 1.722, 24.328], [10.069, 8.098, 20.459], [3.062, 6.578, 18.844], [8.403, 8.269, 24.696], [3.1, 7.804, 20.521], [4.902, 8.267, 24.693], [8.405, 3.016, 24.698], [4.903, 4.384, 23.225], [6.654, 5.504, 22.934], [8.404, 4.391, 23.228], [4.773, 3.556, 17.352], [6.307, 1.409, 19.529], [8.312, 6.9, 20.227], [1.406, 8.268, 24.694], [4.905, 9.638, 23.221], [4.877, 3.83, 20.906], [8.246, 0.107, 18.896], [1.405, 5.826, 24.751], [1.402, 9.308, 21.132], [6.648, 2.977, 22.747], [8.204, 1.288, 17.371], [6.852, 3.002, 17.172], [0.669, 8.692, 16.552], [8.506, 9.134, 17.386], [7.014, 4.316, 19.064], [6.561, 9.323, 19.082], [1.404, 8.975, 13.987], [1.551, 0.983, 17.764], [7.512, 0.007, 13.986], [4.949, 7.202, 15.022], [4.931, 5.352, 18.828], [8.487, 5.512, 14.558], [0.04, 4.268, 14.746], [1.461, 5.578, 16.63], [6.912, 6.937, 17.652], [10.319, 2.352, 16.303], [4.714, 1.317, 10.875]]}, "structure_after_r2SCAN": {"cell_angstrom": [10.5, 10.5, 30.0], "elements": "O O Si O Si Si Si O O O O Si O O O O O O O Si O Si O Si O Si Si O O Si O Si O O O O O Si O O Si O Si Si O O Si O O O O Si Si O O O Si O Si O O O O O O O O Si O Si Si O Hf O O Hf O Hf O O Hf O Hf O O O O O Hf Hf O O Hf O O O O Hf O O Hf O O O O O O O Hf Hf O O O O Hf O Hf O Hf Hf O O Hf Hf Hf O O Hf O O Hf O Hf O O O O Hf O Hf O O O O Ca Ba O O O O O Ba Ca Ca Ca O O O Ba Ba", "tags": "0111000110110110100101010110110110111100010001011111101100011000100111012211111112222121122112112121121111221221212222211222112122222111221121211111111111111111", "positions_angstrom": [[1.367, 3.552, 9.275], [1.869, 4.064, 11.91], [7.122, 4.562, 9.745], [3.755, 2.708, 13.416], [2.68, 0.043, 7.479], [1.785, 3.06, 7.778], [7.221, 2.867, 6.163], [4.984, 8.862, 13.526], [8.852, 8.828, 11.124], [1.906, 1.447, 7.711], [6.576, 10.205, 11.665], [4.356, 8.139, 12.279], [5.672, 4.278, 8.866], [5.868, 9.23, 16.154], [5.347, 7.061, 11.633], [3.459, 10.0, 8.825], [4.195, 0.583, 14.882], [0.466, 3.497, 6.853], [2.461, 7.602, 8.805], [1.173, 5.335, 15.042], [6.526, 1.433, 5.762], [1.53, 7.731, 13.205], [8.234, 2.994, 7.515], [7.823, 10.056, 10.705], [9.153, 5.465, 6.786], [5.706, 5.623, 12.284], [7.218, 8.297, 16.673], [6.089, 9.77, 6.996], [10.252, 2.84, 11.219], [4.35, 9.95, 16.114], [8.081, 5.749, 9.104], [10.456, 9.079, 11.09], [8.026, 2.275, 12.711], [5.876, 3.805, 6.376], [0.254, 10.368, 12.016], [4.345, 4.751, 12.15], [6.776, 5.072, 11.235], [1.319, 2.935, 10.814], [10.291, 7.312, 8.099], [7.688, 7.738, 7.574], [4.943, 3.433, 7.687], [3.327, 8.749, 16.108], [8.811, 6.591, 7.906], [9.366, 3.856, 6.633], [3.839, 0.305, 6.332], [3.746, 8.856, 10.944], [5.399, 0.698, 6.728], [1.748, 1.188, 13.715], [0.681, 7.799, 11.825], [6.164, 5.736, 13.814], [3.064, 7.294, 12.944], [3.085, 4.149, 12.942], [8.707, 2.338, 11.274], [5.242, 8.067, 8.786], [7.847, 3.179, 10.112], [2.618, 4.927, 14.315], [3.756, 8.474, 9.357], [8.5, 3.417, 5.244], [6.584, 8.789, 8.163], [4.307, 0.516, 17.384], [0.842, 6.817, 14.354], [1.533, 9.385, 7.183], [3.312, 3.668, 7.476], [7.314, 9.8, 9.212], [7.893, 7.78, 15.299], [0.505, 9.265, 9.576], [5.182, 1.82, 7.919], [0.65, 10.528, 13.566], [8.737, 0.862, 10.568], [3.062, 1.694, 14.475], [1.046, 8.33, 8.362], [2.316, 1.71, 10.844], [8.168, 9.684, 23.253], [4.67, 0.619, 24.78], [4.8, 7.021, 20.549], [1.325, 0.259, 19.567], [0.966, 6.959, 20.5], [1.099, 5.685, 18.735], [8.149, 9.439, 21.102], [0.98, 1.859, 20.697], [9.888, 3.216, 20.649], [9.916, 5.552, 22.972], [1.164, 4.433, 23.257], [2.918, 0.296, 22.969], [2.916, 5.543, 22.962], [9.987, 6.974, 18.378], [9.918, 0.301, 22.961], [8.19, 4.732, 16.651], [3.115, 2.367, 17.622], [6.418, 7.019, 24.354], [1.166, 0.618, 24.782], [2.878, 9.402, 19.204], [4.687, 10.497, 19.402], [1.164, 3.06, 24.732], [2.497, 2.482, 15.754], [9.977, 0.163, 14.638], [4.663, 3.061, 24.735], [8.289, 5.713, 18.362], [2.916, 3.017, 22.775], [4.688, 9.552, 21.164], [6.634, 3.099, 20.593], [8.165, 5.872, 24.788], [10.01, 9.853, 19.218], [9.898, 4.384, 18.982], [2.321, 3.869, 18.827], [1.166, 4.367, 21.147], [9.917, 8.275, 22.775], [6.417, 8.273, 22.771], [6.469, 8.109, 20.686], [9.918, 7.022, 24.36], [4.667, 5.87, 24.777], [3.295, 1.509, 19.649], [9.918, 3.025, 22.774], [8.21, 4.221, 21.235], [2.918, 7.016, 24.35], [2.917, 8.269, 22.766], [9.919, 1.768, 24.355], [6.419, 0.3, 22.964], [6.418, 1.766, 24.359], [2.701, 3.136, 20.708], [8.52, 1.866, 20.15], [8.168, 0.618, 24.781], [1.167, 9.683, 23.253], [2.918, 1.766, 24.36], [9.831, 8.197, 20.485], [2.836, 6.645, 18.9], [8.167, 8.313, 24.727], [2.856, 7.882, 20.544], [4.666, 8.311, 24.724], [8.169, 3.06, 24.729], [4.667, 4.428, 23.256], [6.418, 5.548, 22.965], [8.168, 4.435, 23.259], [4.603, 3.578, 17.404], [6.101, 1.453, 19.55], [8.084, 6.997, 20.201], [1.17, 8.312, 24.726], [4.669, 9.682, 23.253], [4.662, 3.884, 20.93], [7.999, 0.22, 18.893], [1.169, 5.871, 24.783], [1.173, 9.388, 21.156], [6.412, 3.021, 22.778], [8.035, 1.404, 17.368], [6.689, 3.11, 17.129], [0.36, 8.767, 16.506], [8.281, 9.246, 17.411], [6.812, 4.387, 19.061], [6.331, 9.379, 19.088], [1.489, 9.171, 13.933], [1.305, 1.104, 17.777], [7.344, -0.064, 14.015], [4.733, 7.214, 15.044], [4.682, 5.388, 18.868], [8.35, 5.657, 14.591], [-0.093, 4.458, 14.674], [1.336, 5.58, 16.647], [6.731, 7.004, 17.578], [10.133, 2.412, 16.137], [4.678, 1.34, 10.877]]}, "run_times": ["melt and quench of 2 cells with the learned potential PET-MAD, 64 runs (160 atoms): 1,966 to 6,242 s each on 4 vCPUs (AMD EPYC, Intel Xeon).", "r²SCAN relaxation, 128 runs (160 atoms): 118 to 1,112 s each on 16 vCPUs (AMD EPYC, Intel Xeon).", "HSE06 single point, 4 runs (160 atoms): 519 to 1,405 s each on 16 vCPUs (AMD EPYC, Intel Xeon)."]}